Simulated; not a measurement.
{"formula": "FePd2", "space_group": "I4/mmm", "property": "dilute substitutional solute", "of": {"solute": "Nb"}, "method": {"name": "r²SCAN supercell, relaxed in a fixed cell and corrected for its strain", "program": "dft", "known_error": "In pure non-magnetic metals, plain r²SCAN missed 22 measured heats of solution by 0.13 eV on average and up to 0.5, 32 changes of volume by 0.6 Å³ and up to 3.8, with transition metals' the worst, and 18 bindings with a vacancy by 0.07 eV and up to 0.2, and all three heats at saturation were 0.3 to 0.7 eV too high; no compound was checked; no magnet was checked in this functional."}, "notes": ["One atom of Nb took the place of one of Fe or Pd in a ferromagnetic supercell of 51 atoms that repeats every 9.8 Å, and the atoms were relaxed in the fixed cell. Each of two unlike sites was calculated.", "The remaining notes are on the crystal's structure and ground state.", "r²SCAN can give a metal moments that are too large, or that the real one lacks, and can choose the wrong order."], "values": {"replaces": "Fe", "heat_of_solution_from_its_element_eV": -0.69, "chemical_potential_of_the_replaced_atom_for_that_heat_from_its_element_eV": -0.19, "heat_of_solution_at_saturation_eV": 0.53, "change_of_volume_Å3_per_solute_atom": 4.9, "solute_moment_μB": -0.5}, "structure": {"cell": {"a": 2.745, "c": 11.269}, "sites": [["Fe", "2a", 0, 0, 0], ["Pd", "4e", 0, 0, 0.3418]], "relaxed_in": "r²SCAN", "starting_structure": "a calculated one from the Alexandria database"}, "ground_state": {"method": "r²SCAN", "program": "dft", "energy_above_hull_meV_per_atom": 0, "magnetic_order": "ferromagnetic"}, "notes_on_the_results": {"notes": ["Its heat of solution on Fe is −0.69 eV, counted from bcc Nb (space group Im-3m), so dissolving it gives off heat. That is for the growth of the host that favours the solute most, with a chemical potential, counted from the element at 0 K, of −0.19 eV for Fe, in equilibrium with solid Fe₂Pd₇ (structure by analogy). The heat would be −0.07 eV on Pd, in the growth that favours each. So those differences needn't be site preferences. The Nb prefers the site of Fe to that of Pd by 0.71 eV where the host is grown poorest in Fe, and the site of Fe to that of Pd by 0.43 eV where it is poorest in Pd. At saturation the heat on Fe is 0.53 eV, with chemical potentials, counted from the elements at 0 K, of −1.04 eV for Nb and −0.01 eV for Fe, in equilibrium with solid Fe₃Pd from our own calculations and solid NbPd₃ from the Materials Project. That heat depends on how stable solid Fe₃Pd really is, for which only a predicted structure was used. The higher the heat at saturation, the less dissolves.", "With the Nb on Fe, relaxing moves the nearest atoms: 8 Pd by 0.03 Å outwards; 4 Fe by 0.05 Å outwards. The Nb stays on the site, and as nearest neighbours has 8 Pd at 2.66 Å and 4 Fe at 2.79 Å. By the cell's stress and the host's bulk modulus, each atom of Nb would swell the crystal by 4.9 Å³, or 34% of a mean atom's volume. For the fixed cell's strain, 0.01 eV has been taken off its energy there. The Nb has a moment of 0.51 μB, against the host's. It changes the crystal's net moment by −5.59 μB.", "On Pd the Nb would change the volume by +3.4 Å³, has a moment of 0.62 μB against the host's, and has 8 Pd at 2.68 to 2.72 Å and 4 Fe at 2.81 Å.", "No site between the atoms was calculated. Each cell was relaxed again after the Nb had been pushed 0.3 Å off its place, so that no symmetry could hold it. That gained no more than 0.02 eV. A lower form may still have been missed. Zero-point motion and the entropy of vibrations are left out."]}, "run_times": {"this_property": ["Choice of a supercell: 4 s on 16 vCPUs (AMD EPYC).", "r²SCAN single point, 9 runs (spin-polarised): from 31 s (3 atoms, 3,264 k-points) to 7.6 min (51 atoms, 192 k-points) on 16 vCPUs, summing to 20 min.", "r²SCAN relaxation in a fixed cell, 6 runs (51 atoms, 3×3×3 k-mesh, spin-polarised): from 63 s (4 steps) to 5.5 min (5 steps) on 16 vCPUs (Intel Xeon), summing to 18 min.", "Together these used 10 vCPU-hours.", "Its runs, timed or not, include those on the perfect crystal, but not any shared ones behind its elements' energies and its competing phases."]}}